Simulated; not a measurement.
{"formula": "ZrTiIr2As2", "space_group": "Pm", "property": "Bader charges", "method": {"name": "r²SCAN, with Bader's analysis of the density", "program": "our DFT code", "known_error": "In our tests on over 100 crystals, our DFT code's and VASP's mean charges of an element differed by 0.01 e in the median, and by about 0.3 e at most, in perchlorates, where our DFT code's match a calculation with all the electrons."}, "notes": ["Sites are numbered by element in the order of the structure's list, and are given only where an element's atoms differ by 0.05 e or more.", "A Bader charge is not an oxidation state: in a salt it's usually smaller, and in an alloy it also counts how the atoms share the space.", "Our own script averages the atoms' charges, and gives any maximum of the density on a bond between two like atoms of a non-metal or metalloid to those atoms.", "The values leave out spin–orbit coupling.", "The remaining notes are on the crystal's structure and ground state.", "With spin–orbit coupling a gap in r²SCAN is usually too narrow, so it needn't be nearer the real one than the gap without."], "caution": "The crystal's structure or ground state is in some doubt; see the notes after the results.", "values": {"mean_charges_e": {"Zr": 1.73, "Ti": 1.54, "Ir": -1.27, "As": -0.37}, "charges_of_unlike_sites_e": {"Ir1": -1.31, "Ir2": -1.25, "Ir3": -1.26, "Ir4": -1.24, "Ir5": -1.26, "Ir6": -1.29, "Ir7": -1.27, "Ir8": -1.24, "As1": -0.33, "As2": -0.36, "As3": -0.25, "As4": -0.37, "As5": -0.44, "As6": -0.33, "As7": -0.46, "As8": -0.41}, "mean_basin_volumes_Å3": {"Zr": 13.6, "Ti": 10.3, "Ir": 22.5, "As": 19.9}}, "structure": {"cell": {"a": 8.51, "b": 4.253, "c": 12.754, "beta": 109.44}, "sites": [["Zr", "1a", 0, 0, 0], ["Zr", "1a", 0.2512, 0, 0.4964], ["Zr", "1a", 0.5031, 0, 0.9989], ["Zr", "1b", 0.1236, 0.5, 0.7458], ["Ti", "1a", 0.7466, 0, 0.4942], ["Ti", "1b", 0.3778, 0.5, 0.2491], ["Ti", "1b", 0.6262, 0.5, 0.7442], ["Ti", "1b", 0.8749, 0.5, 0.2503], ["Ir", "1a", 0.1877, 0, 0.8737], ["Ir", "1a", 0.4425, 0, 0.369], ["Ir", "1a", 0.6862, 0, 0.8655], ["Ir", "1a", 0.93, 0, 0.3709], ["Ir", "1b", 0.0662, 0.5, 0.1317], ["Ir", "1b", 0.3231, 0.5, 0.6247], ["Ir", "1b", 0.568, 0.5, 0.13], ["Ir", "1b", 0.8035, 0.5, 0.616], ["As", "1a", 0.126, 0, 0.2507], ["As", "1a", 0.3786, 0, 0.7472], ["As", "1a", 0.6268, 0, 0.249], ["As", "1a", 0.8699, 0, 0.7421], ["As", "1b", 0.2525, 0.5, 0.0027], ["As", "1b", 0.5012, 0.5, 0.4933], ["As", "1b", 0.7513, 0.5, 0.9978], ["As", "1b", 0.9954, 0.5, 0.495]], "relaxed_in": "r²SCAN", "starting_structure": "a calculated one from the Open Quantum Materials Database"}, "ground_state": {"method": "r²SCAN", "program": "our DFT code", "energy_above_hull_meV_per_atom": 11, "magnetic_order": "none"}, "notes_on_the_results": {"notes": ["The remaining notes are on the crystal's structure and ground state.", "The ground state's band edges weren't searched for again with spin–orbit coupling, so its gap with that may be too wide.", "At its size, the gap in r²SCAN is typically 20 to 40% too narrow, by our tests, and can be under half the real one."]}, "run_times": {"this_property": ["Our DFT code, r²SCAN single point with Bader charges (24 atoms, 100 k-points): 51 s on 16 vCPUs (AMD EPYC)."]}}